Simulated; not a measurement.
{"formula": "Hf4MoS", "space_group": "C2/m", "property": "optical response and colour of a metal", "method": {"name": "r²SCAN", "program": "dft", "known_error": "In our tests on 21 metals, its reflectance near 633 nm missed the measured one by 4 percentage points in the median, but by 19 to 28 in copper, TiN and AuAl₂, and in an earlier test by 38 in VN."}, "notes": ["The spectrum is that of independent particles, without local fields or spin–orbit coupling. The free electrons' damping isn't calculated, but taken as 0.1 eV. The transitions between bands are smeared by 0.1 eV, and their lifetimes, which would smooth peaks and dips, are left out.", "A reflectance is a flat surface's at normal incidence, and the colour is that of its mirror reflection in daylight. They and ε are means over polarisations. The film is free-standing and has that mean ε, and the sunlight is AM1.5G. The sphere is far smaller than the wavelength, and a value for a range is a mean over photon energy.", "The lowest plasmon is taken as the first energy at which ε₁ rises through zero with an ε₂ under 2, or under 5 if that zero is sharp. The strongest peak of energy loss can lie far higher. Over 8 eV ε₁ often grazes zero, so the plasmon can be many eV wide, and another zero could have counted. Its energy hasn't been tested against measurement."], "structure": {"cell": {"a": 11.335, "b": 3.413, "c": 8.121, "beta": 130.24}, "sites": [["Hf", "4i", 0.2611, 0, 0.8577], ["Hf", "4i", 0.4231, 0, 0.6516], ["Mo", "2a", 0, 0, 0], ["S", "2c", 0, 0, 0.5]], "relaxed_in": "r²SCAN", "starting_structure": "a calculated one from the Alexandria database"}, "values": {"unscreened_plasma_energy_of_free_electrons_eV": 3.28, "least_unscreened_plasma_energy_over_polarisations_eV": 2.6, "polarisation_of_plasmon_and_onset": "in the direction in which the crystal conducts best", "lowest_plasmon_eV": 19.64, "interband_onset_eV": null, "reflectance_percent": {"450 nm": 50, "550 nm": 54, "633 nm": 53, "650 nm": 53}, "permittivity_at_633_nm": {"ε1": 7.5, "ε2": 24}, "interband_ε2": {"0.5 eV": 27, "0.75 eV": 26, "1 eV": 28, "1.25 eV": 28, "1.5 eV": 26, "2 eV": 24, "3 eV": 17, "5 eV": 10}, "colour_CIELAB": {"L*": 78, "a*": -1, "b*": 3, "C*": 3}, "sunlight_absorbed_by_an_opaque_piece_percent": 46, "daylight_through_a_10_nm_film_percent": 19, "width_of_hyperbolic_range_eV": 0.0, "absorption_of_a_small_sphere_in_water_um2_per_um3": {"400 to 700 nm": 12, "700 to 1350 nm": 4.2}, "mean_interband_ε2_from_800_to_2500_nm": 27}, "ground_state": {"method": "r²SCAN", "program": "dft", "energy_above_hull_meV_per_atom": 59, "magnetic_order": "none"}, "notes_on_the_results": {"notes": ["The free electrons' plasma energy is 3.28 eV (3.7 at 14° from c, 3.4 along b and 2.6 at 26° from a). The plasmon is given for light polarised in the direction in which the crystal conducts best. That polarisation's ε₁ first rises through zero at 0.77 eV, but with an ε₂ of 28 that is too damped to count as a plasmon. The lowest zero that is sharp, or has little loss, is the plasmon at 19.64 eV.", "For light polarised in the direction in which the crystal conducts best, the ε₂ of the transitions between bands is already over 1 at 0.3 eV, the lowest energy that is looked at, so no onset is given. A clear window, in which it stays under 1 just above the plasmon, is looked for only where the plasmon lies under 5 eV.", "At 633 nm, depending on the polarisation, the reflectance runs from 52 to 55%, a contrast of 3 points.", "The absorption of a small sphere of it in water has no strong, clear peak between 0.5 and 5 eV, but rises to 53 μm² per μm³ by 5 eV. The sphere's plasmon needs ε₁ near −3.5 and a small ε₂.", "From 2.94 eV to 4.26 eV, ε₁ is negative for one polarisation and positive for another, and that is the widest of several such stretches. But to count as hyperbolic it has to be larger in size than ε₂ in both, and no such range is 0.05 eV wide. Within that stretch it comes nearest at 3.61 eV, where ε is −2.5 + 17i along b and 2.1 + 14i perpendicular to the ab plane."]}, "run_times": {"this_property": ["r²SCAN single point with independent-particle optics (6 atoms, 540 k-points, 123 bands, k·p interpolation between the k-points): 2.2 min on 4 vCPUs (AMD EPYC)."]}}